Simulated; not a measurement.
{"material": "amorphous SiO₂/largely crystalline HfO₂ with an oxide layer of 50% La and 50% Zr", "family": "dipole layers between amorphous silica and largely crystalline hafnia", "design": {"dopant": "Zr", "codopant": "La", "share": 50}, "added_cations_1e14_per_cm2": {"La": 3.63, "Zr": 3.63}, "method": "Learned potentials made this structure. NEP89 quenched the two films, and PET-MAD relaxed them, and then, with every mass set to 25 u, melted the middle of the stack at 5000 K, held it at 3200 K for 4.5 ps, cooled it to 1400 K in 9 ps and then to 100 K, and relaxed it. r²SCAN at 500 eV (PAW, Γ point, dipole correction) then relaxed it for up to 12 steps, towards 0.12 eV/Å. Atoms tagged 0 stayed where the potentials put them, and those tagged 2 moved as one body. The undoped stacks' and crystalline oxides' values were calculated beforehand in the DFT code, with the same PAW files. A threshold shift is the vacuum step of a blank, which is the same stack with a layer of HfO₂, less this stack's.", "check_against_measurements": "This method missed its check: for six elements, differences between mean shifts were 0.32 V off, where 0.25 was allowed and predicting no change gives 0.44. That supports a large change's direction, and not its size. The other quantities are unchecked. No measured shift was compared for Zr.", "limits": "There is no silicon channel, gate metal or fixed charge, and the layer was put at the interface by hand. The potentials have no explicit long-range electrostatics. PET-MAD's energies favour large dipoles more than r²SCAN's do, so it probably exaggerates differences between layers. The slab's free faces can set its gap. The melt's height is fixed by an assumed volume for each oxide, which the added thickness mostly repeats.", "note": "This is one small glass. Its step scatters from glass to glass by 0.6 to 1.2 V, depending on the layer, so only the mean of many is a prediction. A state's shares are as the DFT code divides it among the atoms, and another division would give other shares.", "zero_of_the_shifts": "The blank only adds HfO₂ to HfO₂, which should shift nothing, yet its vacuum step lies 0.26 ± 0.05 V from that of the stack with no layer, for an unknown cause. So the zero of these shifts is unsure by about that much, and those from the blank were mostly more negative than the measured ones.", "threshold_shift_of_all_cells_V": {"mean": -0.437, "standard_error": 0.067, "cells": 128, "mean_from_the_stack_with_no_layer": -0.173}, "r2SCAN": {"vacuum_step_hafnia_less_silica_eV": -1.104, "slab_gap_eV": 4.173, "highest_filled_state_shares": {"O": 0.95, "Si": 0.0, "Hf": 0.04, "La": 0.0, "Zr": 0.01}, "lowest_empty_state_shares": {"O": 0.39, "Si": 0.0, "Hf": 0.56, "La": 0.02, "Zr": 0.03}, "threshold_shift_V": -0.48, "largest_force_left_eV_per_angstrom": 0.101, "dopants": {"La": {"effective_coordination_number": 5.77, "oxygen_bond_angstrom": 2.467, "share_of_its_oxygens_on_Si": 0.62, "share_of_its_oxygens_on_Hf": 0.42}, "Zr": {"effective_coordination_number": 5.63, "oxygen_bond_angstrom": 2.109, "share_of_its_oxygens_on_Si": 0.43, "share_of_its_oxygens_on_Hf": 0.57}}, "Si_O_Si_bridges": 40, "oxygens_on_one_Si": 16, "O_O_bonds": 0}, "structure_from_the_learned_potentials": {"cell_angstrom": [10.5, 10.5, 29.0], "elements": "O O Si O O O O Si O O O Si O O O Si O Si Si O O O O O O O Si O Si Si O O O Si O O Si O Si O Si O O O O Si O O Si O Si O O O O Si O O Si O O Si Si O O Si Si O Si Si O O O Hf O Hf O Hf Hf Hf Hf Hf O O O O O Hf O O O O O O O Hf O Hf O Hf O Hf O O Hf O Hf O Hf O O O Hf O O O O Hf O O O O O Hf O Hf Hf O O O Hf O Hf O O O O Hf O Hf O O O O O O La O O O La Zr O O O Zr O O La La Zr O O Zr O O", "tags": "0111011001111001111101001101100101010000011001100000110001111011000011011112221212222212111212112221222111221211112221221212112112111111222221211111111111111111111111", "positions_angstrom": [[8.967, 6.445, 8.109], [7.888, 9.843, 15.242], [2.631, 3.488, 11.542], [5.072, 6.816, 9.635], [9.405, 0.626, 7.996], [10.493, 4.25, 12.537], [9.236, 4.787, 10.24], [9.169, 3.607, 6.24], [5.308, 5.463, 5.282], [9.486, 1.268, 14.027], [3.363, 7.439, 13.591], [6.939, 10.309, 11.234], [8.964, 6.238, 12.443], [7.286, 8.563, 7.873], [1.901, 3.538, 7.522], [8.083, 0.463, 14.065], [7.636, 10.092, 12.722], [2.044, 4.363, 8.886], [9.592, 10.377, 9.425], [2.615, 9.343, 9.381], [4.008, 9.13, 7.362], [4.032, 2.766, 11.008], [6.119, 5.39, 7.714], [0.86, 5.498, 8.783], [7.476, 4.01, 15.043], [3.938, 10.168, 13.726], [3.455, 10.267, 8.358], [6.937, 1.684, 14.141], [1.843, 9.933, 10.681], [6.698, 5.622, 6.162], [3.082, 10.198, 5.2], [0.46, 0.248, 10.222], [2.336, 0.606, 7.534], [0.71, 8.052, 15.379], [7.866, 4.524, 5.815], [3.052, 0.483, 11.124], [9.377, 0.523, 6.369], [7.292, 7.122, 5.807], [1.704, 3.716, 5.92], [3.676, 7.601, 5.067], [1.979, 0.696, 5.939], [1.448, 8.75, 11.664], [6.034, 9.002, 10.925], [3.804, 6.419, 7.246], [4.608, 0.813, 8.88], [6.969, 3.313, 13.681], [5.83, 0.995, 11.23], [8.884, 2.026, 5.916], [8.414, 7.812, 8.784], [9.402, 3.874, 7.826], [4.685, 5.792, 8.438], [0.396, 0.261, 5.791], [1.683, 3.525, 10.217], [3.62, 4.749, 9.075], [2.661, 4.949, 5.357], [9.754, 5.168, 8.73], [0.123, 4.007, 5.558], [3.491, 4.731, 15.021], [3.455, 8.84, 14.454], [7.658, 7.286, 10.123], [8.205, 0.129, 10.27], [7.172, 8.71, 6.239], [9.09, 4.739, 11.863], [7.948, 3.68, 12.422], [8.358, 9.813, 5.87], [4.127, 9.036, 5.746], [3.829, 6.07, 5.664], [2.122, 2.226, 5.363], [6.142, 7.375, 10.715], [4.374, 1.25, 10.523], [5.762, 9.239, 5.573], [9.653, 8.772, 9.131], [7.644, 4.31, 20.322], [5.792, 8.408, 19.682], [8.477, 0.108, 17.767], [3.941, 9.426, 22.399], [0.439, 5.544, 23.879], [2.188, 1.589, 23.502], [3.951, 10.015, 17.401], [7.436, 4.182, 22.409], [5.834, 5.026, 19.513], [2.189, 6.841, 23.507], [9.179, 5.592, 21.927], [7.441, 7.99, 23.933], [9.177, 0.341, 21.916], [0.439, 7.987, 23.929], [3.626, 1.768, 20.077], [0.438, 4.178, 22.404], [10.248, 4.332, 15.436], [10.469, 1.698, 19.651], [5.536, 0.141, 18.541], [5.692, 8.311, 22.118], [2.138, 0.082, 18.214], [2.188, 5.591, 21.923], [5.973, 6.657, 12.152], [1.161, 8.569, 18.526], [7.436, 2.737, 23.931], [7.438, 9.428, 22.399], [9.185, 3.065, 22.115], [9.151, 6.534, 19.968], [9.188, 8.311, 22.115], [0.438, 9.427, 22.4], [7.433, 0.295, 23.873], [8.576, 3.107, 17.502], [8.299, 8.709, 17.097], [0.564, 9.734, 20.194], [9.184, 1.591, 23.501], [5.687, 3.065, 22.117], [1.843, 0.991, 19.95], [5.69, 5.594, 21.925], [7.807, 1.7, 19.82], [6.36, 8.329, 17.658], [9.206, 3.321, 19.396], [1.292, 6.541, 15.536], [3.94, 0.292, 23.872], [2.19, 3.062, 22.112], [0.439, 2.735, 23.924], [9.025, 0.073, 19.707], [5.686, 0.342, 21.913], [3.939, 7.986, 23.929], [7.211, 6.854, 20.027], [2.189, 8.312, 22.115], [9.193, 5.365, 18.418], [5.69, 6.841, 23.512], [2.966, 8.218, 17.848], [1.834, 4.647, 16.219], [5.686, 1.588, 23.502], [0.052, 8.606, 16.777], [3.914, 4.499, 20.26], [0.43, 0.294, 23.872], [5.55, 1.451, 20.06], [7.364, 9.583, 20.358], [2.132, 5.132, 19.437], [9.262, 8.35, 18.927], [1.346, 3.945, 18.048], [6.279, 5.335, 17.513], [7.435, 5.545, 23.889], [9.187, 6.842, 23.511], [3.935, 2.734, 23.931], [3.939, 4.178, 22.406], [2.186, 0.339, 21.919], [1.764, 2.709, 15.314], [3.938, 5.544, 23.881], [4.796, 6.763, 19.125], [4.371, 8.66, 15.83], [0.947, 6.843, 19.491], [1.064, 6.791, 12.622], [1.963, 2.56, 12.715], [0.31, 4.358, 20.34], [5.443, 3.7, 13.39], [7.679, 7.534, 13.837], [4.806, 6.689, 16.959], [10.183, 8.028, 14.131], [1.931, 9.091, 15.042], [3.162, 5.558, 17.568], [4.501, 5.654, 13.584], [8.375, 6.943, 16.029], [5.686, 6.5, 14.971], [3.808, 1.88, 14.231], [6.775, 1.763, 17.058], [8.543, 4.933, 16.488], [4.137, 9.359, 20.326], [5.76, 3.006, 18.836], [0.284, 2.855, 14.023], [4.464, 1.078, 16.287], [2.946, 4.976, 12.138]]}, "structure_after_r2SCAN": {"cell_angstrom": [10.5, 10.5, 29.0], "elements": "O O Si O O O O Si O O O Si O O O Si O Si Si O O O O O O O Si O Si Si O O O Si O O Si O Si O Si O O O O Si O O Si O Si O O O O Si O O Si O O Si Si O O Si Si O Si Si O O O Hf O Hf O Hf Hf Hf Hf Hf O O O O O Hf O O O O O O O Hf O Hf O Hf O Hf O O Hf O Hf O Hf O O O Hf O O O O Hf O O O O O Hf O Hf Hf O O O Hf O Hf O O O O Hf O Hf O O O O O O La O O O La Zr O O O Zr O O La La Zr O O Zr O O", "tags": "0111011001111001111101001101100101010000011001100000110001111011000011011112221212222212111212112221222111221211112221221212112112111111222221211111111111111111111111", "positions_angstrom": [[8.967, 6.445, 8.109], [8.142, 9.977, 15.171], [2.746, 3.567, 11.502], [5.088, 6.828, 9.632], [9.405, 0.626, 7.996], [10.694, 4.379, 12.469], [9.262, 4.815, 10.242], [9.169, 3.607, 6.24], [5.308, 5.463, 5.282], [9.663, 1.371, 13.904], [3.63, 7.566, 13.512], [6.966, 10.336, 11.213], [9.121, 6.33, 12.433], [7.286, 8.563, 7.873], [1.901, 3.538, 7.522], [8.269, 0.566, 13.965], [7.742, 10.164, 12.673], [2.047, 4.368, 8.88], [9.605, 10.372, 9.412], [2.625, 9.351, 9.387], [4.008, 9.13, 7.362], [4.128, 2.813, 10.975], [6.119, 5.39, 7.714], [0.86, 5.498, 8.783], [7.675, 4.025, 15.09], [4.219, 10.311, 13.581], [3.455, 10.267, 8.358], [7.117, 1.762, 14.083], [1.866, 9.98, 10.676], [6.698, 5.622, 6.162], [3.082, 10.198, 5.2], [0.465, 0.254, 10.204], [2.336, 0.606, 7.534], [0.993, 8.232, 15.262], [7.866, 4.524, 5.815], [3.05, 0.563, 11.082], [9.377, 0.523, 6.369], [7.292, 7.122, 5.807], [1.704, 3.716, 5.92], [3.676, 7.601, 5.067], [1.979, 0.696, 5.939], [1.523, 8.824, 11.692], [6.075, 9.008, 10.956], [3.804, 6.419, 7.246], [4.608, 0.813, 8.88], [7.164, 3.398, 13.696], [5.862, 1.014, 11.202], [8.884, 2.026, 5.916], [8.414, 7.812, 8.784], [9.402, 3.874, 7.826], [4.685, 5.792, 8.438], [0.396, 0.261, 5.791], [1.738, 3.53, 10.218], [3.624, 4.753, 9.061], [2.661, 4.949, 5.357], [9.754, 5.168, 8.73], [0.123, 4.007, 5.558], [3.598, 4.744, 14.855], [3.743, 8.993, 14.331], [7.687, 7.292, 10.124], [8.206, 0.134, 10.22], [7.172, 8.71, 6.239], [9.252, 4.827, 11.865], [8.16, 3.754, 12.463], [8.358, 9.813, 5.87], [4.127, 9.036, 5.746], [3.829, 6.07, 5.664], [2.122, 2.226, 5.363], [6.174, 7.388, 10.698], [4.404, 1.28, 10.504], [5.762, 9.239, 5.573], [9.662, 8.766, 9.119], [8.13, 4.58, 20.179], [6.237, 8.602, 19.589], [8.897, 0.32, 17.628], [4.399, 9.694, 22.26], [0.898, 5.813, 23.74], [2.646, 1.857, 23.363], [4.428, 10.211, 17.305], [7.895, 4.45, 22.27], [6.286, 5.253, 19.392], [2.648, 7.11, 23.368], [9.637, 5.86, 21.788], [7.899, 8.258, 23.795], [9.635, 0.609, 21.777], [0.897, 8.255, 23.791], [4.076, 1.999, 19.941], [0.897, 4.447, 22.265], [10.479, 4.545, 15.318], [10.924, 1.922, 19.511], [6.006, 0.438, 18.392], [6.15, 8.579, 21.979], [2.601, 0.267, 18.076], [2.646, 5.859, 21.785], [6.102, 6.648, 12.123], [1.59, 8.799, 18.369], [7.894, 3.005, 23.793], [7.896, 9.696, 22.26], [9.644, 3.333, 21.976], [9.622, 6.734, 19.819], [9.646, 8.58, 21.976], [0.896, 9.695, 22.262], [7.891, 0.563, 23.734], [8.977, 3.336, 17.404], [8.664, 8.916, 17.002], [1.026, 9.96, 20.052], [9.643, 1.859, 23.362], [6.145, 3.333, 21.979], [2.304, 1.22, 19.784], [6.148, 5.862, 21.786], [8.274, 1.941, 19.693], [6.666, 8.598, 17.547], [9.667, 3.541, 19.257], [1.562, 6.714, 15.415], [4.398, 0.56, 23.733], [2.648, 3.33, 21.974], [0.897, 3.003, 23.786], [9.47, 0.298, 19.562], [6.144, 0.61, 21.775], [4.397, 8.254, 23.79], [7.664, 7.087, 19.876], [2.647, 8.58, 21.976], [9.643, 5.615, 18.23], [6.148, 7.109, 23.373], [3.402, 8.398, 17.721], [2.046, 4.78, 16.125], [6.145, 1.856, 23.363], [0.388, 8.797, 16.672], [4.352, 4.732, 20.129], [0.889, 0.562, 23.733], [6.009, 1.692, 19.924], [7.793, 9.84, 20.223], [2.58, 5.367, 19.299], [9.673, 8.585, 18.822], [1.759, 4.084, 17.995], [6.717, 5.612, 17.42], [7.894, 5.813, 23.75], [9.646, 7.11, 23.372], [4.394, 3.002, 23.792], [4.397, 4.446, 22.267], [2.644, 0.607, 21.78], [1.895, 2.799, 15.308], [4.397, 5.812, 23.742], [5.192, 6.971, 19.043], [4.719, 8.838, 15.678], [1.377, 7.077, 19.327], [1.238, 6.834, 12.623], [2.114, 2.664, 12.706], [0.724, 4.661, 20.21], [5.652, 3.801, 13.372], [7.848, 7.702, 13.762], [5.114, 6.952, 16.892], [10.412, 8.206, 14.068], [2.228, 9.253, 14.933], [3.497, 5.766, 17.405], [4.682, 5.743, 13.518], [8.616, 7.165, 15.912], [5.879, 6.548, 14.922], [3.988, 2.021, 14.18], [7.202, 1.979, 16.91], [8.765, 5.171, 16.421], [4.594, 9.623, 20.17], [6.21, 3.263, 18.726], [0.456, 2.975, 13.99], [4.815, 1.256, 16.173], [3.104, 5.061, 12.044]]}, "run_times": ["melt and quench of 2 cells with the learned potential PET-MAD, 64 runs (166 atoms): 2,901 to 5,282 s each on 4 vCPUs (AMD EPYC, Intel Xeon).", "r²SCAN relaxation, 128 runs (166 atoms): 140 to 1,942 s each on 16 vCPUs (AMD EPYC, Intel Xeon).", "HSE06 single point, 4 runs (166 atoms): 425 to 568 s each on 16 vCPUs (AMD EPYC)."]}